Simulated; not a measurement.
{"material": "amorphous SiO₂/largely crystalline HfO₂ with an oxide layer of 75% Ba and 25% Y", "family": "dipole layers between amorphous silica and largely crystalline hafnia", "design": {"dopant": "Ba", "codopant": "Y", "share": 25}, "added_cations_1e14_per_cm2": {"Ba": 5.44, "Y": 1.81}, "method": "Learned potentials made this structure. NEP89 quenched the two films, and PET-MAD relaxed them, and then, with every mass set to 25 u, melted the middle of the stack at 5000 K, held it at 3200 K for 4.5 ps, cooled it to 1400 K in 9 ps and then to 100 K, and relaxed it. r²SCAN at 500 eV (PAW, Γ point, dipole correction) then relaxed it for up to 12 steps, towards 0.12 eV/Å. Atoms tagged 0 stayed where the potentials put them, and those tagged 2 moved as one body. The undoped stacks' and crystalline oxides' values were calculated beforehand in the DFT code, with the same PAW files. A threshold shift is the vacuum step of a blank, which is the same stack with a layer of HfO₂, less this stack's.", "check_against_measurements": "This method missed its check: for six elements, differences between mean shifts were 0.32 V off, where 0.25 was allowed and predicting no change gives 0.44. That supports a large change's direction, and not its size. The other quantities are unchecked. No measured shift was compared for Ba. Measured with Y alone, in other stacks: −0.14 V for 0.1 nm of its oxide, and −0.22 V for 0.7 nm (Zheng et al., IEEE Transactions on Electron Devices, 2022).", "limits": "There is no silicon channel, gate metal or fixed charge, and the layer was put at the interface by hand. The potentials have no explicit long-range electrostatics. PET-MAD's energies favour large dipoles more than r²SCAN's do, so it probably exaggerates differences between layers. The slab's free faces can set its gap. The melt's height is fixed by an assumed volume for each oxide, which the added thickness mostly repeats.", "note": "This is one small glass. Its step scatters from glass to glass by 0.6 to 1.2 V, depending on the layer, so only the mean of many is a prediction. A state's shares are as the DFT code divides it among the atoms, and another division would give other shares.", "zero_of_the_shifts": "The blank only adds HfO₂ to HfO₂, which should shift nothing, yet its vacuum step lies 0.26 ± 0.05 V from that of the stack with no layer, for an unknown cause. So the zero of these shifts is unsure by about that much, and those from the blank were mostly more negative than the measured ones.", "threshold_shift_of_all_cells_V": {"mean": -1.22, "standard_error": 0.086, "cells": 128, "mean_from_the_stack_with_no_layer": -0.955}, "r2SCAN": {"vacuum_step_hafnia_less_silica_eV": -0.457, "slab_gap_eV": 3.93, "highest_filled_state_shares": {"O": 0.96, "Si": 0.02, "Hf": 0.0, "Ba": 0.01, "Y": 0.01}, "lowest_empty_state_shares": {"O": 0.51, "Si": 0.01, "Hf": 0.41, "Ba": 0.06, "Y": 0.01}, "threshold_shift_V": -1.136, "largest_force_left_eV_per_angstrom": 0.077, "dopants": {"Ba": {"effective_coordination_number": 5.26, "oxygen_bond_angstrom": 2.682, "share_of_its_oxygens_on_Si": 0.62, "share_of_its_oxygens_on_Hf": 0.42}, "Y": {"effective_coordination_number": 4.89, "oxygen_bond_angstrom": 2.228, "share_of_its_oxygens_on_Si": 0.18, "share_of_its_oxygens_on_Hf": 0.82}}, "Si_O_Si_bridges": 44, "oxygens_on_one_Si": 9, "O_O_bonds": 0}, "structure_from_the_learned_potentials": {"cell_angstrom": [10.5, 10.5, 30.0], "elements": "O O O Si O O Si O O Si Si Si O O Si Si O Si O Si O Si Si Si O O Si O Si O O O Si Si O O Si O O Si O O Si O O O O O O O O O O Si O Si Si O O Si O O O O O O O O Si O O O O O O O Hf Hf Hf Hf Hf Hf O Hf O Hf O O O O Hf O Hf O O O Hf O O Hf O O O O O O Hf Hf O O O O Hf Hf O O O O O O O O O O Hf O O O O O Hf Hf Hf Hf O Hf O Hf O O O O O Hf O Ba Ba O Y O O O Ba Y Ba O Ba O Ba O O", "tags": "10010000100000111011110111110010001010000100001011110011000110000111010121122221211111121222112222112211111121212121211121222121221122221212122111111111111111111", "positions_angstrom": [[9.871, 10.031, 16.419], [1.394, 6.51, 7.652], [8.62, 4.161, 5.394], [1.262, 5.537, 12.879], [8.257, 10.079, 8.934], [5.277, 7.773, 5.866], [3.845, 8.242, 6.434], [9.301, 0.424, 6.832], [4.064, 8.041, 12.092], [4.896, 7.31, 9.144], [1.675, 0.043, 9.02], [8.517, 4.153, 8.522], [9.757, 8.275, 7.566], [2.667, 0.768, 7.983], [8.133, 10.401, 10.51], [6.864, 1.875, 11.165], [6.283, 2.374, 12.523], [6.628, 7.547, 6.72], [4.498, 6.185, 10.238], [5.241, 9.161, 11.548], [4.066, 2.017, 10.136], [8.153, 8.246, 12.771], [4.367, 3.67, 6.437], [6.234, 6.321, 14.334], [6.528, 0.243, 10.789], [0.16, 5.248, 11.648], [9.563, 6.098, 10.759], [0.851, 0.15, 14.419], [2.022, 5.938, 6.269], [6.277, 7.185, 8.287], [8.821, 9.36, 11.481], [3.202, 4.806, 6.302], [3.911, 0.792, 6.972], [8.727, 9.536, 7.483], [6.488, 2.695, 9.79], [3.847, 7.892, 8.038], [9.724, 10.399, 14.864], [3.892, 2.138, 6.014], [4.679, 3.568, 8.026], [0.535, 7.675, 8.372], [0.061, 2.708, 6.563], [8.498, 1.47, 11.025], [7.195, 4.681, 6.064], [7.486, 8.92, 6.652], [1.434, 8.998, 8.616], [0.747, 5.16, 5.552], [9.076, 9.173, 13.905], [3.81, 9.864, 6.191], [10.465, 7.07, 9.777], [5.282, 8.651, 10.02], [7.574, 7.157, 13.927], [4.354, 10.487, 11.944], [7.202, 4.192, 7.602], [10.064, 4.243, 6.214], [8.68, 6.982, 11.762], [4.198, 6.436, 11.866], [5.148, 2.332, 8.955], [7.341, 6.294, 6.003], [0.371, 0.977, 8.818], [3.374, 1.132, 11.295], [2.196, 0.181, 10.535], [2.702, 7.331, 5.68], [9.688, 4.899, 7.665], [8.979, 2.593, 8.639], [5.714, 4.137, 5.586], [1.272, 4.234, 13.784], [5.334, 5.919, 12.891], [8.628, 4.995, 9.937], [9.943, 1.676, 7.687], [2.786, 5.69, 12.152], [5.21, 1.019, 7.968], [6.542, 8.875, 12.504], [9.89, 0.717, 24.606], [9.835, 9.522, 21.038], [2.73, 1.561, 20.506], [1.141, 3.11, 22.59], [2.894, 4.527, 23.071], [1.141, 1.864, 24.178], [8.147, 7.109, 24.181], [0.006, 5.519, 19.128], [6.393, 4.528, 23.071], [8.172, 2.981, 20.177], [3.017, 4.627, 16.357], [6.092, 5.467, 19.294], [1.816, 1.367, 17.708], [2.443, 0.344, 15.814], [9.627, 7.16, 20.037], [8.152, 8.358, 22.598], [7.873, 4.588, 18.865], [1.143, 5.638, 22.791], [9.894, 9.773, 23.084], [1.144, 8.359, 22.598], [1.199, 2.896, 20.53], [1.536, 6.779, 19.287], [9.897, 8.405, 24.56], [2.892, 8.407, 24.554], [8.142, 1.862, 24.176], [2.891, 3.16, 24.546], [6.634, 7.026, 20.513], [6.419, 0.569, 18.669], [9.892, 3.158, 24.551], [4.642, 0.389, 22.787], [7.969, 9.689, 18.93], [9.973, 4.334, 20.831], [6.367, 9.551, 20.995], [1.024, 9.751, 19.141], [4.895, 8.274, 20.402], [3.08, 3.168, 17.563], [4.644, 5.642, 22.783], [10.091, 5.578, 17.26], [6.39, 3.158, 24.542], [4.611, 4.129, 18.817], [2.89, 9.775, 23.08], [8.152, 8.459, 20.513], [2.897, 5.964, 24.599], [2.814, 9.434, 17.246], [8.145, 0.385, 22.792], [8.007, 1.891, 18.325], [1.391, 3.868, 18.78], [2.916, 4.107, 21.03], [2.892, 0.719, 24.602], [6.199, 4.335, 20.937], [1.14, 0.387, 22.793], [4.64, 3.115, 22.587], [6.392, 9.776, 23.079], [6.436, 1.874, 20.383], [6.394, 5.965, 24.598], [4.901, 7.068, 18.7], [8.148, 3.11, 22.59], [8.145, 5.638, 22.787], [2.908, 0.092, 19.016], [4.548, 2.864, 20.45], [4.641, 1.865, 24.172], [4.645, 7.111, 24.177], [9.893, 5.963, 24.603], [9.894, 4.525, 23.075], [6.158, 10.435, 16.815], [1.144, 7.11, 24.182], [3.818, 9.822, 14.919], [6.395, 8.407, 24.551], [2.953, 9.125, 20.768], [4.643, 8.364, 22.595], [6.39, 0.718, 24.6], [0.961, 8.305, 20.443], [1.016, 6.897, 13.669], [1.588, 8.993, 12.593], [0.07, 2.361, 12.629], [4.421, 1.641, 18.641], [9.801, 0.378, 18.397], [2.655, 1.934, 12.435], [3.531, 2.003, 15.87], [6.552, 4.886, 14.984], [1.643, 6.692, 16.293], [4.838, 8.677, 16.782], [6.226, 0.46, 14.358], [9.942, 1.892, 20.108], [8.454, 3.894, 16.226], [8.944, 1.288, 14.564], [3.996, 3.732, 14.031], [4.803, 9.67, 18.98], [5.293, 7.21, 15.298]]}, "structure_after_r2SCAN": {"cell_angstrom": [10.5, 10.5, 30.0], "elements": "O O O Si O O Si O O Si Si Si O O Si Si O Si O Si O Si Si Si O O Si O Si O O O Si Si O O Si O O Si O O Si O O O O O O O O O O Si O Si Si O O Si O O O O O O O O Si O O O O O O O Hf Hf Hf Hf Hf Hf O Hf O Hf O O O O Hf O Hf O O O Hf O O Hf O O O O O O Hf Hf O O O O Hf Hf O O O O O O O O O O Hf O O O O O Hf Hf Hf Hf O Hf O Hf O O O O O Hf O Ba Ba O Y O O O Ba Y Ba O Ba O Ba O O", "tags": "10010000100000111011110111110010001010000100001011110011000110000111010121122221211111121222112222112211111121212121211121222121221122221212122111111111111111111", "positions_angstrom": [[9.57, 9.755, 16.292], [1.394, 6.51, 7.652], [8.62, 4.161, 5.394], [1.172, 5.406, 12.749], [8.257, 10.079, 8.934], [5.277, 7.773, 5.866], [3.845, 8.242, 6.434], [9.301, 0.424, 6.832], [4.003, 7.823, 12.051], [4.896, 7.31, 9.144], [1.675, 0.043, 9.02], [8.517, 4.153, 8.522], [9.757, 8.275, 7.566], [2.667, 0.768, 7.983], [8.036, 10.35, 10.51], [6.789, 1.813, 11.186], [6.14, 2.235, 12.538], [6.628, 7.547, 6.72], [4.427, 6.112, 10.113], [5.113, 8.998, 11.584], [4.056, 1.962, 10.135], [7.99, 8.081, 12.721], [4.367, 3.67, 6.437], [6.078, 5.983, 14.129], [6.442, 0.227, 10.722], [0.109, 5.129, 11.508], [9.528, 6.058, 10.707], [0.515, 0.004, 14.288], [2.022, 5.938, 6.269], [6.277, 7.185, 8.287], [8.644, 9.249, 11.459], [3.202, 4.806, 6.302], [3.911, 0.792, 6.972], [8.727, 9.536, 7.483], [6.464, 2.695, 9.819], [3.847, 7.892, 8.038], [9.412, 10.174, 14.759], [3.892, 2.138, 6.014], [4.679, 3.568, 8.026], [0.535, 7.675, 8.372], [0.061, 2.708, 6.563], [8.43, 1.406, 11.055], [7.195, 4.681, 6.064], [7.486, 8.92, 6.652], [1.434, 8.998, 8.616], [0.747, 5.16, 5.552], [8.884, 8.898, 13.871], [3.81, 9.864, 6.191], [10.451, 7.057, 9.765], [5.244, 8.613, 10.038], [7.359, 6.91, 13.789], [4.255, 10.343, 11.933], [7.202, 4.192, 7.602], [10.064, 4.243, 6.214], [8.623, 6.879, 11.724], [4.121, 6.22, 11.742], [5.148, 2.332, 8.955], [7.341, 6.294, 6.003], [0.371, 0.977, 8.818], [3.358, 1.074, 11.292], [2.166, 0.152, 10.536], [2.702, 7.331, 5.68], [9.688, 4.899, 7.665], [8.979, 2.593, 8.639], [5.714, 4.137, 5.586], [1.126, 4.128, 13.694], [5.284, 5.59, 12.647], [8.553, 5.003, 9.899], [9.943, 1.676, 7.687], [2.702, 5.505, 12.044], [5.21, 1.019, 7.968], [6.41, 8.794, 12.521], [9.305, -0.097, 24.412], [9.248, 8.768, 20.811], [2.146, 0.802, 20.348], [0.555, 2.297, 22.396], [2.308, 3.714, 22.877], [0.555, 1.051, 23.984], [7.561, 6.296, 23.987], [-0.606, 4.774, 18.94], [5.807, 3.715, 22.877], [7.611, 2.239, 20.044], [2.459, 4.202, 16.36], [5.588, 4.736, 19.12], [1.414, 0.781, 17.573], [2.035, -0.039, 15.71], [9.036, 6.407, 19.84], [7.567, 7.545, 22.405], [7.388, 3.88, 18.721], [0.557, 4.824, 22.597], [9.308, 8.96, 22.89], [0.559, 7.546, 22.404], [0.635, 2.145, 20.348], [0.936, 6.033, 19.096], [9.311, 7.592, 24.366], [2.307, 7.594, 24.36], [7.556, 1.049, 23.982], [2.305, 2.346, 24.352], [6.05, 6.248, 20.382], [5.836, -0.192, 18.62], [9.306, 2.345, 24.357], [4.056, -0.424, 22.593], [7.381, 8.875, 18.722], [9.391, 3.568, 20.663], [5.775, 8.788, 20.774], [0.494, 8.985, 18.901], [4.309, 7.497, 20.188], [2.546, 2.679, 17.465], [4.058, 4.828, 22.589], [9.542, 4.918, 17.063], [5.804, 2.345, 24.348], [4.101, 3.408, 18.651], [2.305, 8.962, 22.886], [7.567, 7.673, 20.329], [2.312, 5.151, 24.405], [2.317, 8.87, 16.973], [7.559, -0.428, 22.598], [7.422, 1.143, 18.25], [0.772, 3.17, 18.61], [2.353, 3.345, 20.82], [2.306, -0.094, 24.408], [5.649, 3.56, 20.741], [0.554, -0.426, 22.599], [4.054, 2.302, 22.394], [5.806, 8.963, 22.886], [5.887, 1.101, 20.303], [5.808, 5.152, 24.404], [4.405, 6.319, 18.491], [7.562, 2.296, 22.396], [7.559, 4.825, 22.593], [2.361, -0.624, 18.836], [4.003, 2.096, 20.291], [4.055, 1.052, 23.978], [4.06, 6.298, 23.984], [9.307, 5.15, 24.41], [9.308, 3.712, 22.882], [5.623, 9.833, 16.691], [0.558, 6.297, 23.988], [3.35, 9.444, 14.68], [5.809, 7.594, 24.357], [2.375, 8.357, 20.579], [4.058, 7.55, 22.401], [5.804, -0.095, 24.406], [0.391, 7.562, 20.242], [0.915, 6.763, 13.535], [1.619, 8.873, 12.584], [-0.018, 2.18, 12.632], [3.929, 0.888, 18.565], [9.183, -0.392, 18.367], [2.636, 1.848, 12.45], [3.162, 1.611, 15.776], [6.385, 4.56, 14.813], [0.979, 6.253, 16.177], [4.341, 8.107, 16.521], [5.739, 0.301, 14.37], [9.382, 1.127, 19.99], [7.999, 3.193, 16.101], [8.583, 1.029, 14.48], [3.74, 3.628, 14.131], [4.219, 8.893, 18.769], [4.953, 6.754, 14.996]]}, "run_times": ["melt and quench of 2 cells with the learned potential PET-MAD, 64 runs (161 atoms): 1,936 to 6,638 s each on 4 vCPUs (AMD EPYC, Intel Xeon).", "r²SCAN relaxation, 128 runs (161 atoms): 107 to 960 s each on 16 vCPUs (AMD EPYC, Intel Xeon).", "HSE06 single point, 4 runs (161 atoms): 423 to 945 s each on 16 vCPUs (AMD EPYC, Intel Xeon)."]}